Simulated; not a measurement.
{"formula": "V2S3", "space_group": "P-1", "property": "magnetic moments under pressure", "method": {"name": "r²SCAN, from cells of slightly less and more volume with the shape and atoms relaxed, at 0 K", "program": "dft", "known_error": "In our tests of r²SCAN on three strongly magnetic metals, the net moment's fall with pressure was within 12% of the measured one in two of them, but three times too small in YFe₂, and in 29 crystals whose d ln m/d ln V was 1 or more, another meta-GGA found no magnetic order in half, and typically differed by a factor of two in the rest."}, "notes": ["r²SCAN can give V, Cr or Mn moments that are too large, or that the real metal lacks, and may then make it far too soft. In one test, on ten metals in which a third or more of the atoms were of those elements and had at least 1 μB, three bulk moduli were 24 to 43% below the measured ones, and the rest within 18%.", "The remaining notes are on the crystal's structure and ground state.", "Without a U, r²SCAN can turn an insulating sulfide or selenide with moments into a metal, as r²SCAN did GaV₄S₈ in our tests, though most such metals had no gap in HSE06 either.", "r²SCAN can give a metal moments that are too large, or that the real one lacks, and can choose the wrong order.", "r²SCAN's large moments on V made several metals' volumes over 5% too large in our tests."], "caution": "The crystal's structure or ground state is in some doubt; see the notes after the results.", "structure": {"cell": {"a": 5.995, "b": 6.615, "c": 8.816, "alpha": 99.78, "beta": 90.2, "gamma": 90.03}, "sites": [["V", "2i", 0.2323, 0.1001, 0.0758], ["V", "2i", 0.2357, 0.7471, 0.7454], ["V", "2i", 0.243, 0.4126, 0.4284], ["V", "2i", 0.2609, 0.7556, 0.2484], ["S", "2i", 0.0751, 0.0828, 0.8286], ["S", "2i", 0.0854, 0.4253, 0.1718], ["S", "2i", 0.0875, 0.7512, 0.4972], ["S", "2i", 0.4106, 0.7667, 0.9971], ["S", "2i", 0.4183, 0.0933, 0.3239], ["S", "2i", 0.4216, 0.4228, 0.668]], "relaxed_in": "r²SCAN", "starting_structure": "a calculated one from the Open Quantum Materials Database"}, "values": {"log_moment_slope_with_log_volume": 0.91, "hydrostatic_bulk_modulus_GPa": 69.0}, "ground_state": {"method": "r²SCAN", "program": "dft", "energy_above_hull_meV_per_atom": 18, "magnetic_order": "antiferromagnetic", "kind_of_order_is_decided_in_this_method": false}, "notes_on_the_results": {"notes": ["With 2% less and more volume (steps of 0.02 in ln V), and the shape and atoms relaxed, in the same magnetic order, the pressure changes by +1.42 and −1.34 GPa, which is a bulk modulus of 69.0 GPa. Each 1% of volume changes a by 0.39%, b by 0.27% and c by 0.33%, and the angles too.", "The integral of the spin density's size, which is 0.83 μB per atom, changes by −1.93% when squeezed and by +1.70% when stretched, so d ln m/d ln V is 0.91.", "The remaining notes are on the crystal's structure and ground state.", "The crystal's relaxation began in space group R-3 with 10 atoms in the primitive cell, and didn't keep that symmetry.", "The magnetic order is undecided, since the states that were compared may fill their orbitals differently.", "Against the structure on which the magnetic orders were first compared, the lowest one's relaxation strains the crystal by up to 3.4% and shifts atoms by up to 0.17 Å."]}, "run_times": {"this_property": ["r²SCAN relaxation in a fixed cell, 11 runs (40 atoms, 144 k-points, spin-polarised): from 6.6 min (5 steps) to 13 min (7 steps) on 16 vCPUs (AMD EPYC), summing to 1.7 h."]}}